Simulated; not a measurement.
{"formula": "V2RhPt5", "space_group": "Pbam", "property": "magnetocrystalline anisotropy and orbital moments", "method": {"name": "r²SCAN with spin–orbit coupling, in the projected form, by second variation, summed by tetrahedra, without the spins' canting", "program": "dft", "known_error": "On 20 ferromagnetic metals in our tests, given their measured structures and orders, it had the measured easy direction for 16 and the anisotropy constant within a factor of two for 10, but another order can reverse its sign. r²SCAN has no unique form for spins that can tilt. On 60 random magnets with small cells, in the DFT code but with smearing, older PAW data and coarser k-meshes, the spin–orbit part in its multicollinear form, which we trust less, differed from the projected form's by a median of 21%, and had the other sign for 6."}, "notes": ["With so heavy an element, second variation can be a third off a self-consistent result.", "The anisotropy is for 0 K, and includes the dipolar energy. We haven't tested the orbital moments against measurements.", "An element's sites are numbered as they come in the structure.", "The remaining notes are on the crystal's structure and ground state.", "r²SCAN can give a metal moments that are too large, or that the real one lacks, and can choose the wrong order."], "structure": {"cell": {"a": 5.492, "b": 10.995, "c": 3.861}, "sites": [["V", "4g", 0.2415, 0.1228, 0], ["Rh", "2b", 0, 0, 0.5], ["Pt", "2d", 0, 0.5, 0.5], ["Pt", "4g", 0.2509, 0.8767, 0], ["Pt", "4h", 0.0025, 0.7514, 0.5]], "relaxed_in": "r²SCAN", "starting_structure": "a calculated one from the Alexandria database"}, "values": {"anisotropy_constant_MJ_per_m3": 0.38, "anisotropy_energy_meV_per_magnetic_atom": 0.14, "easy_axis": "b", "hard_axis": "c", "direction_is_clear_of_the_k_point_error": true, "spin_magnetisation_T": 0.2, "orbital_moments_μB": {"spins along b": {"V": -0.003, "Rh": 0.024, "Pt1": 0.059, "Pt2": 0.058, "Pt3": 0.054}, "spins along a": {"V": -0.001, "Rh": 0.021, "Pt1": 0.054, "Pt2": 0.058, "Pt3": 0.056}}}, "ground_state": {"method": "r²SCAN", "program": "dft", "energy_above_hull_meV_per_atom": 0, "magnetic_order": "ferrimagnetic"}, "notes_on_the_results": {"notes": ["Spin–orbit coupling is added to the collinear state by second variation. In r²SCAN the spin moments within atomic spheres are V 1.58, Rh −0.56, Pt1 −0.18, Pt2 −0.18, Pt3 −0.16 μB. The magnetic atoms are taken to be those of V.", "The easiest direction is b. Spins along a cost 0.138 meV per magnetic atom more, and along c, the hardest, 0.163. The barrier between the first two is K = 0.379 MJ/m³, to within about 0.118 from the k-points and how they are summed.", "In meV per magnetic atom, the energy along a less that along b is made of +0.071 from spin–orbit coupling in second variation with smearing, +0.067 from removing the smearing and +0.000 from the dipolar fields between the atoms (without a sample's shape). Half the change in each element's spin–orbit energy is V +0.012, Rh +0.105, Pt −0.061. That splits what two elements cause together equally between them, and would add up to the first part if second order were exact. The shares leave out what removing the smearing adds, so they are at best a rough guide to which element causes the anisotropy.", "Orbital moments are means over a site's atoms, projected on orthogonalised (Löwdin) atomic orbitals, in second variation, and positive where parallel to the atom's spin.", "The anisotropy field 2|K|/M would be 4.8 T and the hardness 3.45, but no field, magnetic hardness or energy product is given as a value where μ₀M is under 0.2 T.", "The dipolar part is summed over the spin density of the run without spin–orbit coupling. It leaves out each atom's field on itself, taking an atom to be all the points that lie nearest to it.", "In its projected form, r²SCAN sees the spin density only along the direction that is being tested, so a tilt of the spins away from that direction has no exchange field. Symmetry lets the spins cant when they lie along some of these directions. The projected form leaves out the energy of that canting, which can exceed the whole anisotropy, and reverse its sign.", "By the DFT code's own check, second variation's spin–orbit part may be off even in sign, through terms of higher order in the coupling or too coarse a k-mesh.", "The finest k-mesh has 5,832 points. The directions' energies are summed on it by tetrahedra, which have no smearing but converge more slowly with the k-mesh. The density, the spin and orbital moments and the elements' shares have a Gaussian smearing of 0.1 eV. The PAW data and the cutoff, of 627 eV, are the defaults of the DFT code."]}, "run_times": {"this_property": ["r²SCAN single point (16 atoms, 216 k-points, spin-polarised): 70 s on 8 vCPUs (Intel Xeon).", "NumPy and SciPy, dipolar sum over the spin density: 10 s on 8 vCPUs (Intel Xeon).", "r²SCAN single point with force-theorem magnetic anisotropy, continued from the converged state, 2 runs (16 atoms, 216 k-points, spin-polarised): 10 min (1,728-point k-mesh for the non-self-consistent bands) and 23 min (5,832-point k-mesh for the non-self-consistent bands) on 8 vCPUs (Intel Xeon).", "Together these used 4.7 vCPU-hours."]}}